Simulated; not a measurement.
{"formula": "CdS", "space_group": "P6_3mc", "property": "point defect", "of": {"defect": "O on S's site", "site": ["S", "2b", "1/3", "2/3", 0.4382]}, "method": {"name": "HSE06 supercell at one k-point, with the atoms held where r²SCAN+rVV10 left them after a search in PBEsol, and corrected for its size", "program": "VASP 6.6.1, with our DFT code for the band gap and the permittivities, and pydefect 0.10.1 for the correction", "known_error": "This sort of defect wasn't checked systematically, but donors' levels deeper than 0.1 eV were 0.3 eV from measured ones on average, and anion vacancies' 0.5 eV."}, "notes": ["Charges from +2 to −2 were calculated, in a supercell of 56 atoms whose images lie 11.0 Å apart. There, at one mean-value k-point, away from Γ, VASP relaxed 18 defect structures with PBEsol, and then, with r²SCAN+rVV10, the best at each charge that the defect held. A relaxation stops, often at its first step in the second functional, once it is predicted to gain under 4 meV more in the first or 8 meV in the second, and that gain is counted. One that runs out of steps may have up to 50 meV left. The size correction (after Kumagai and Oba) uses a static permittivity of 8.7 to 9.0 by axis. Of two sites it is on the one that is lowest at a charge of 0, by 0.03 eV in PBEsol. Its other charges were started only there, and on another site its levels may differ.", "VASP then ran HSE06 on one of the defect's structures and on the perfect cell, with the atoms held. Those are the states that were stable in r²SCAN or might become so, and the hybrid hasn't tested any other charge. The valence-band top is the perfect cell's highest level, moved by r²SCAN's step from its k-point to the true top, and the gap of 2.2 eV is HSE06's by our DFT code.", "An electron that might trap itself beside it wasn't sought. Only the nearest neighbours are listed, so longer bonds may be left out.", "The remaining notes are on the crystal's structure and ground state.", "A crystal with this formula and space group has been made, but this one began from another, predicted structure, and needn't have the same arrangement of atoms.", "The gap in r²SCAN+rVV10 is typically 20 to 30% too narrow, by our tests."], "structure": {"cell": {"a": 4.141, "c": 13.489}, "sites": [["Cd", "2a", 0, 0, 0], ["Cd", "2b", "1/3", "2/3", 0.2502], ["S", "2a", 0, 0, 0.188], ["S", "2b", "1/3", "2/3", 0.4382]], "relaxed_in": "r²SCAN+rVV10", "starting_structure": "a calculated one from the Alexandria database"}, "values": {"host_band_gap_eV": 2.18, "stable_charges": [0], "transition_levels": []}, "ground_state": {"method": "r²SCAN+rVV10", "program": "our DFT code", "energy_above_hull_meV_per_atom": 0, "magnetic_order": "none"}, "notes_on_the_results": {"notes": ["The defect is neutral at every Fermi level, with no level found in the gap. No positive state was found to be stable in the gap. No negative state was found to be stable in the gap.", "Counting from the valence-band top, the study from r²SCAN+rVV10's energies, in the same gap, has no level in the gap.", "At a charge of 0, it has 4 Cd at 2.26 Å, where S had 4 Cd at 2.53 Å."]}, "run_times": {"this_property": ["Our DFT code, r²SCAN single point, 2 runs (8 atoms): 5 s (72 k-points) and 13 s (243 k-points) on 4 vCPUs (AMD EPYC).", "Our DFT code, r²SCAN single point with band energies, 3 runs (8 atoms): from 8 s (72 k-points, bands at 46 k-points) to 10 s (147 k-points, bands at 4 k-points) on 4 vCPUs (AMD EPYC), summing to 27 s.", "Our DFT code, HSE06 single point (8 atoms, 72 k-points): 27 s on 16 vCPUs (AMD EPYC).", "Our DFT code, r²SCAN DFPT Γ-point phonons, permittivity and Born charges with their ground state (8 atoms, 98 k-points, 300-point k-mesh for the density and further k-points of its own for the field's response): 65 s on 16 vCPUs (AMD EPYC).", "pydefect, finite-size charge corrections, 17 runs: 2 to 3 s each on 4 vCPUs, summing to 43 s.", "Its runs, timed or not, include those on the perfect crystal, and the semilocal search for the defect's structures."]}}